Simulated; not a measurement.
{"formula": "La4PdSn8", "space_group": "Pmm2", "property": "Bader charges", "method": {"name": "r²SCAN, with Bader's analysis of the density", "program": "our DFT code", "known_error": "In our tests on over 100 crystals, our DFT code's and VASP's mean charges of an element differed by 0.01 e in the median, and by about 0.3 e at most, in perchlorates, where our DFT code's match a calculation with all the electrons."}, "notes": ["Sites are numbered by element in the order of the structure's list, and are given only where an element's atoms differ by 0.05 e or more.", "A Bader charge is not an oxidation state: in a salt it's usually smaller, and in an alloy it also counts how the atoms share the space.", "Our own script averages the atoms' charges, and gives any maximum of the density on a bond between two like atoms of a non-metal or metalloid to those atoms.", "Electrons between the atoms, as in an electride, count as an atom's unless the density has a maximum there.", "The values leave out spin–orbit coupling."], "structure": {"cell": {"a": 4.495, "b": 4.574, "c": 18.14}, "sites": [["La", "1a", 0, 0, 0], ["La", "1b", 0, 0.5, 0.4936], ["La", "1c", 0.5, 0, 0.2065], ["La", "1d", 0.5, 0.5, 0.707], ["Pd", "1a", 0, 0, 0.7858], ["Sn", "1a", 0, 0, 0.3543], ["Sn", "1a", 0, 0, 0.6414], ["Sn", "1b", 0, 0.5, 0.1587], ["Sn", "1b", 0, 0.5, 0.8645], ["Sn", "1c", 0.5, 0, 0.5403], ["Sn", "1c", 0.5, 0, 0.8646], ["Sn", "1d", 0.5, 0.5, 0.0544], ["Sn", "1d", 0.5, 0.5, 0.3456]], "relaxed_in": "r²SCAN", "starting_structure": "a calculated one from the Alexandria database"}, "values": {"mean_charges_e": {"La": 1.43, "Pd": -1.01, "Sn": -0.59}, "charges_of_unlike_sites_e": {"La1": 1.41, "La2": 1.38, "La3": 1.39, "La4": 1.54, "Sn1": -0.54, "Sn2": -0.76, "Sn3": -0.81, "Sn4": -0.24, "Sn5": -0.75, "Sn6": -0.21, "Sn7": -0.84, "Sn8": -0.55}, "mean_basin_volumes_Å3": {"La": 24.3, "Pd": 22.7, "Sn": 31.6}}, "ground_state": {"method": "r²SCAN", "program": "our DFT code", "energy_above_hull_meV_per_atom": 20, "magnetic_order": "none"}, "run_times": {"this_property": ["Our DFT code, r²SCAN single point with Bader charges (13 atoms, 224 k-points): 33 s on 16 vCPUs (AMD EPYC)."]}}